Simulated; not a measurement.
{"formula": "Mg2Ag3Sn2", "space_group": "Immm", "property": "electric field gradients and quadrupole couplings", "method": {"name": "r²SCAN", "program": "dft", "known_error": "In our tests on 74 crystals, 83 quadrupole couplings of various elements lay typically 10% from the measured ones, and within 25% four times in five, though small ones can be far off."}, "notes": ["The gradients are for atoms at rest. Vzz is the tensor's principal value of largest size. A coupling is the size of eQVzz/h, for the isotope's tabulated quadrupole moment Q (Stone, IAEA, INDC(NDS)-0833, 2021). A site's number counts its element's sites in the structure's order.", "Spin–orbit coupling is left out, which can move the gradients at and beside Sn. In our tests it moved some heavy elements' by next to nothing, and Bi's in Bi₂Se₃ by over half.", "The remaining notes are on the crystal's structure and ground state.", "r²SCAN puts grey tin, the reference for Sn, about 0.1 eV per atom too far below white tin, the metal (against the real difference in Mehl et al., arXiv:2010.07168). So a metal's formation energy can be about 0.1 eV too high for each Sn atom, as our fit to measured intermetallics also finds, with a wide scatter. That changes its energy above the hull only where elemental Sn is a competing phase."], "caution": "Some of these results are doubtful; see the notes after them.", "values": {"sites": {"Mg": {"Vzz_1e21_V_per_m2": 0.4, "asymmetry": 0.01, "Vzz_axis": "along b", "isotope": "25Mg", "quadrupole_coupling_size_MHz": 1.93, "highest_NQR_line_MHz": 0.579}, "Ag1": {"Vzz_1e21_V_per_m2": -4.18, "asymmetry": 0.43}, "Ag2": {"Vzz_1e21_V_per_m2": -2.35, "asymmetry": 0.49}, "Sn": {"Vzz_1e21_V_per_m2": 8.99, "asymmetry": 0.37}}}, "structure": {"cell": {"a": 4.469, "b": 4.439, "c": 14.996}, "sites": [["Mg", "4i", 0, 0, 0.1166], ["Ag", "2b", 0, 0.5, 0.5], ["Ag", "4j", 0.5, 0, 0.2587], ["Sn", "4i", 0, 0, 0.3793]], "relaxed_in": "r²SCAN", "starting_structure": "a calculated one from the Alexandria database"}, "ground_state": {"method": "r²SCAN", "program": "dft", "energy_above_hull_meV_per_atom": 85, "magnetic_order": "none"}, "notes_on_the_results": {"notes": ["At Ag1, Ag2 and Sn, a coarser mesh of k-points may change the gradient by up to a quarter, or by 0.04 × 10²¹ V/m² where it is small."]}, "run_times": {"this_property": ["r²SCAN single point with electric field gradients, 2 runs (7 atoms): 5 s (1,200 k-points) and 19 s (2,688 k-points) on 16 vCPUs (AMD EPYC)."]}}